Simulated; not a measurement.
{"film": "amorphous Ga–Zn oxide (Ga:Zn = 1:2)", "defect": "one added H", "method": "Plane-wave PAW DFT in VASP 6.6.1, with the potentials In_d, Ga_d_GW, Zn, O and H, at 450 eV, in a periodic amorphous cell of about 72 metal atoms, made self-consistent at the one k-point (¼, ¼, ¼). Each run begins with a rough one in PBEsol, which in a charged cell gives a BRMIX warning, as it starts from neutral atoms. Every run is a single point at a structure that r²SCAN relaxed in our DFT code, in a cell that a learned potential had quenched. A defect's structure is a minimum from a search about one site. It needn't be the lowest there, nor its charge the stable one. The cell has one defect for about 100 O, and a uniform background cancels any charge. Its O are matched to the perfect film's by the least movement, which also names any vacant site, and a distance from the defect is from the nearest of that site and its H. The O K edge is the absorption of X-rays by one O's 1s electron, in the dipole approximation, as the mean of three polarisations. The cell is made self-consistent, without spin, with a whole 1s electron or half of one taken from that O and from the cell, in the meta-GGA r²SCAN or LAK. With that density held, the empty levels are found at four special k-points. A line's energy is its level, plus the cost in total energy of the whole hole in the same functional, plus one constant for each method, which puts crystalline ZnO's highest peak at 537.6 eV, the median of seven published spectra, which span 1.1 eV. Lines are Gaussians, 1 eV wide at half height, and there are no vibrations or excitations of a second electron. Everything is for 528 to 548 eV. The edge is where the cross-section first reaches 0.25 Mb, the mean energy is weighted by it, and a peak is a maximum that stands out by 3% of the highest. An initial-state shift is the depth of r²SCAN's 1s level with no hole, less the mean in the perfect cell. For that, the levels of the half of the atoms that lie furthest from the defect are aligned with the perfect cell's. The O is the hydroxyl's, or at a vacancy the one within 4 Å whose level the vacancy changes most, up or down. It's compared with the O at the same site of the perfect film. A film's spectrum would be the mean over all its O. The initial-state shifts aren't corrected for the charged defect's periodic images or background. In, Ga and Zn count as bonded to O within 2.65, 2.35 and 2.5 Å, and to H within 2.45, 2.2 and 2.25, and H to O within 1.3.", "film's_making": "The film is modelled by 7 cubic, periodic and stoichiometric cells of 156 atoms, with no surface and no hydrogen of their own. A learned potential cooled each from a melt, at 30 K/ps from 1,900 to 700 K, at no pressure. Most compositions were cooled more slowly, but those like this one then tend to crystallise. 1 more of this film's cells was dropped for beginning to crystallise. r²SCAN relaxed the cells to zero pressure, though a cube keeps a shear stress of about 1 GPa, and aged them: it put a vacancy (neutral, and +2) or a proton at each O, or a hydride beside each metal atom, relaxed, undid that and relaxed again, and kept any form that was over 0.04 eV lower with no O–O or metal–metal bond. A wider search can still find lower ones. A sputtered or ALD film isn't made so, and its structure may differ.", "known_errors": "At three sites in r²SCAN with a whole hole, a 3×3×3 mesh in place of the four k-points changed the cross-section by 1% on average, and moved the edge and peaks by at most 0.1 eV, though a faint peak can come or go. No larger cell was tried, and no second code has repeated a spectrum.", "lab_check": "Six measured peaks of crystalline β-Ga₂O₃, In₂O₃ and Mg(OH)₂ were compared with our nearest ones. On the scale that we had fixed beforehand, from the highest peaks of ZnO and MgO, r²SCAN's with a whole hole were 1.0 eV off on average, or 30% of the peaks' spacing, which misses our bar of 15%. That matched different peaks of MgO, so after seeing the spectra we set the scale here on ZnO alone. On it the miss is 0.5 eV (15%) with a whole hole in either functional, which is no fresh test. Half a hole does as well on the oxides, but gives no separate first peak in the hydroxide. The heights weren't checked, and we found no measured spectrum of a film like these or of a defect.", "series": "O K edges: added H atoms in amorphous Ga–Zn oxide (Ga:Zn = 1:2)", "cell": {"name": "cell 6, site 73", "atoms_with_no_defect": "Ga24 Zn48 O84", "side_Å": 12.54, "film's_density_g/cm³": 5.14}, "charge": "+1", "hydrogen_is": "a hydroxyl", "atoms_within_4_Å_of_the_defect_or_described_below,_by_their_numbers_in_this_cell,_xyz_in_Å": "H 156: 0.00 0.00 0.00; O 100: -0.33 -0.51 -0.79; O 138: 0.21 1.10 1.24; Zn 50: -2.14 -1.01 -0.23; Ga 8: 0.68 -0.01 -2.30; Zn 40: 1.02 2.28 0.04; Zn 47: -1.60 1.68 1.29; O 72: 1.92 1.12 -1.49; Ga 2: 1.50 0.54 2.44; O 149: 1.52 -1.32 2.25; O 73: -1.66 -2.23 1.25; O 123: -1.07 2.83 -0.48; Zn 46: 0.12 -2.74 1.40; O 77: -3.10 0.56 0.53; O 146: -0.45 1.21 -3.16; O 120: 2.89 1.37 1.51; O 151: 1.57 -1.46 -2.86; Zn 30: 3.52 0.72 -0.17; Ga 23: -1.47 2.42 -2.24; O 144: -1.83 0.97 3.22; Zn 31: 2.90 -2.24 1.20; O 96: -3.05 -1.96 -1.64; O 89: 3.81 -1.17 -0.18", "O": "atom 100", "is": "a hydroxyl's O", "neighbours_(and_how_many_O_each_metal_has)": "Ga at 1.88 Å (4 O), Zn at 1.96 Å (4 O); H at 0.993 Å", "from_the_defect_Å": 0.99, "in_the_perfect_film": "Ga at 1.83 Å (4 O), Zn at 1.94 Å (4 O), Zn at 2.01 Å (4 O)", "moved_from_there_Å": 0.25, "initial-state_shift_in_r²SCAN_eV": 0.24, "of_which_the_change_from_the_perfect_film_eV": 0.73, "absorption_in_the_perfect_film": {"cross-section_in_Mb_at_every_0.5_eV_from_528_eV": {"r²SCAN, whole hole": "0.00 0.00 0.00 0.00 0.00 0.01 0.04 0.11 0.25 0.45 0.66 0.85 1.00 1.01 0.86 0.77 0.84 0.91 0.92 0.86 0.71 0.58 0.50 0.46 0.47 0.51 0.50 0.48 0.50 0.48 0.41 0.36 0.36 0.37 0.37 0.38 0.40 0.40 0.38 0.36 0.32", "r²SCAN, half a hole": "0.00 0.00 0.00 0.00 0.01 0.03 0.08 0.15 0.26 0.39 0.55 0.74 0.93 0.96 0.87 0.90 0.98 1.00 1.04 1.02 0.89 0.80 0.71 0.66 0.66 0.66 0.60 0.61 0.64 0.57 0.48 0.45 0.46 0.46 0.46 0.47 0.47 0.46 0.43 0.38 0.35", "LAK, whole hole": "0.00 0.00 0.00 0.00 0.00 0.01 0.05 0.14 0.30 0.51 0.70 0.88 1.01 0.97 0.78 0.72 0.81 0.87 0.87 0.83 0.69 0.54 0.46 0.43 0.45 0.49 0.49 0.47 0.49 0.48 0.39 0.35 0.35 0.35 0.35 0.38 0.41 0.40 0.38 0.35 0.30"}, "peaks_in_eV_(and_Mb)": {"r²SCAN, whole hole": "534.3 (1.03), 536.8 (0.92), 540.7 (0.51), 546.2 (0.41)", "r²SCAN, half a hole": "534.3 (0.97), 537.2 (1.05), 541.9 (0.64)", "LAK, whole hole": "534.1 (1.03), 536.7 (0.87), 540.7 (0.50), 546.1 (0.41)"}, "edge_eV": {"r²SCAN, whole hole": 532.01, "r²SCAN, half a hole": 531.95, "LAK, whole hole": 531.86}, "mean_energy_eV": {"r²SCAN, whole hole": 538.62, "r²SCAN, half a hole": 538.93, "LAK, whole hole": 538.55}}, "absorption_with_the_defect": {"cross-section_in_Mb_at_every_0.5_eV_from_528_eV": {"r²SCAN, whole hole": "0.00 0.00 0.00 0.00 0.00 0.00 0.00 0.00 0.01 0.03 0.07 0.16 0.29 0.43 0.58 0.74 0.84 0.81 0.81 0.98 1.30 1.61 1.57 1.34 1.09 0.85 0.69 0.60 0.56 0.48 0.39 0.38 0.40 0.38 0.34 0.32 0.33 0.34 0.38 0.42 0.39", "r²SCAN, half a hole": "0.00 0.00 0.00 0.00 0.00 0.00 0.00 0.01 0.02 0.05 0.10 0.16 0.25 0.34 0.45 0.56 0.58 0.55 0.59 0.69 0.86 1.15 1.37 1.33 1.26 1.29 1.33 1.28 1.11 0.83 0.65 0.61 0.58 0.50 0.46 0.44 0.42 0.43 0.48 0.47 0.46", "LAK, whole hole": "0.00 0.00 0.00 0.00 0.00 0.00 0.00 0.00 0.01 0.03 0.07 0.16 0.29 0.44 0.59 0.75 0.85 0.80 0.79 0.96 1.27 1.57 1.56 1.32 1.04 0.81 0.66 0.59 0.56 0.49 0.41 0.39 0.41 0.39 0.34 0.31 0.32 0.33 0.37 0.42 0.40"}, "peaks_in_eV_(and_Mb)": {"r²SCAN, whole hole": "536.1 (0.85), 538.7 (1.64)", "r²SCAN, half a hole": "535.8 (0.59), 539.1 (1.38), 541.0 (1.33)", "LAK, whole hole": "536.0 (0.85), 538.7 (1.61)"}, "edge_eV": {"r²SCAN, whole hole": 533.87, "r²SCAN, half a hole": 534.01, "LAK, whole hole": 533.86}, "mean_energy_eV": {"r²SCAN, whole hole": 539.74, "r²SCAN, half a hole": 540.56, "LAK, whole hole": 539.74}}, "change_from_the_perfect_film_eV": {"edge": {"r²SCAN, whole hole": 1.87, "r²SCAN, half a hole": 2.06, "LAK, whole hole": 2.0}, "mean energy": {"r²SCAN, whole hole": 1.12, "r²SCAN, half a hole": 1.63, "LAK, whole hole": 1.19}}, "run_times": ["r²SCAN ground state, with core levels and field gradients, in VASP, 2 runs (156 to 157 atoms): 387 to 522 s each on 16 vCPUs (AMD EPYC, Intel Xeon).", "r²SCAN single point with a core hole, and its absorption at that density, in VASP, 2 runs (156 to 157 atoms): 1,759 to 1,907 s each on 16 vCPUs (AMD EPYC).", "r²SCAN single point with half a core hole, and its absorption at that density, in VASP, 2 runs (156 to 157 atoms): 1,494 to 1,509 s each on 16 vCPUs (AMD EPYC, Intel Xeon).", "LAK single point with a core hole, and its absorption at that density, in VASP, 2 runs (156 to 157 atoms): 1,389 to 1,839 s each on 16 vCPUs (AMD EPYC, Intel Xeon).", "LAK ground state, with core levels and field gradients, in VASP, 2 runs (156 to 157 atoms): 540 to 619 s each on 16 vCPUs (AMD EPYC)."]}